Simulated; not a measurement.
{"fragment": "CH3O", "formula": "CH3O", "covered_by": "Cl*, 8 in the cell, or 7.2 a nm²", "face": "Mo(321)", "about": "Part of a network of reactions for the thermal atomic layer deposition of Mo on itself. The slab was cut from the crystal at rev-vdW-DF2's lattice (a = 3.149 Å), and is 8.2 Å thick, with its lowest 45% of atoms held. It has narrow (110) terraces, between close-packed steps. In rev-vdW-DF2's tests of this slab with Cl, CO and an adatom, a finer k-mesh than the energies' moved an energy of adsorption by up to 0.02 eV (0.9%), a wider cell (where the site was the same) by 0.010 eV (0.5%), and more held layers by 0.007 eV (0.4%), where the percentages are of those energies' mean size.", "method": "Plane-wave PAW DFT in our DFT code. rev-vdW-DF2 made the structures and vibrations, from starts that learned potentials proposed, and r²SCAN+rVV10, optB88-vdW and RPBE are single points on those structures. optB88-vdW is close kin to rev-vdW-DF2, so their agreement shows little. RPBE has no dispersion, so it binds large fragments too weakly, to the slab and to each other. A star marks what is adsorbed. Energies are electronic, with no zero-point energy unless they say so. PET-MAD ran with D3 dispersion. The slab is Mo66, with its lowest 30 atoms held, in a cell of 1.11 nm² by 25 Å, with a dipole correction. Its k-mesh is 2×2 shifted for structures and 3×3 for energies, which are extrapolated from a Gaussian smearing of 0.2 eV. Each energy had a search for lower electronic states. rev-vdW-DF2's also tested for a magnet, and the other methods have spin only where it found one. In a bond or a structure the slab's atoms are marked (s) and the layer's (l), and z is from the slab's highest atom under the layer alone. Atoms count as bonded within 1.22 times the sum of their covalent radii plus 0.1 Å, and hollows of different stacking aren't told apart. Wavenumbers are with the slab held still, so by the reduced mass the stretch of a bond to one of its atoms is too low, by up to about half where that atom is much the lighter. The layer is held still too, so the stretch of a heavy atom's bond to one of its light atoms can be several times too low. The layer's copies are spectators, and whatever the equation names is added to them. Every structure has that same count, which stay whole on the slab but are arranged anew, and its energy is taken against the layer alone, as its own search arranged it, which needn't be the lowest way. What is added can squeeze the spectators into the rest of a small cell, which can cost more than on a wide face at this coverage. Only a metal atom that is added, bare or in a complex, may bond to spectators, and not if one of its ligands is their like. Any other bond to one counts as another species, and so as another step. Whether such a layer would form, or last at a process's temperature, isn't tested here.", "the_layer_alone_in_rev-vdW-DF2": {"copies_by_their_bonds": {"Cl to 2 Mo": 5, "Cl to 3 Mo": 3}}, "known_errors": ["Against 9 binding energies of H, O and small molecules on Ru, Rh and Ir, derived from measurements, the mean absolute error was 0.33 eV (29% of the mean size) in rev-vdW-DF2, 0.49 (43%) in r²SCAN+rVV10, 0.33 (29%) in optB88-vdW and 0.29 (25%) in RPBE. In rev-vdW-DF2, all of them were too strong. RPBE's error is mostly that of NH₃ and two alkanes, which it binds too weakly or not at all. In rev-vdW-DF2, 7 differences between them of over 0.2 eV (0.61 on average) were 25% off, and 100% had the right sign. So rev-vdW-DF2 missed our pass mark (0.2 eV and 25%, with differences under 50% off and 85% right in sign). Trends between faces are barely tested. No measured case had a halogen, a precursor or a large ligand, or was on Mo or a compound.", "That check is of clean faces. Among spectators only two values were checked, water's binding among O on Ru and CO's barrier to burning among O on Rh (with 0.44 of a layer, against the measured 0.5), and the mean absolute error was 0.18 eV (20% of the mean size) in rev-vdW-DF2, 0.33 (37%) in r²SCAN+rVV10, 0.18 (21%) in optB88-vdW and 0.27 (30%) in RPBE. These are too few for a pass.", "A lower arrangement may exist. A fragment that is no step's reactant has seldom had such a start.", "Of 161 random states and tops on covered faces, a search twice as long from another seed found one lower by over 0.1 eV for 29 (18%), by 1.12 eV at most, and only a higher one for 25. It found one for 1 of the 2 that had none.", "In 14 random cases with no spin in the narrower cells, VASP's r²SCAN+rVV10 gave the saddles' heights over their two ends within 0.008 eV of this program's on average (1.0% of their mean size), and 0.04 eV at worst."], "search": "The learned potential PET-MAD relaxed 68 starts, and then 32 changes to the lowest. Some were set aside, as it broke up (5 starts). Another learned potential relaxed the lowest again. DFT relaxed 5 of the proposed structures.", "reaction": "CH4(g) + H2O(g) → CH3O* + 1.5 H2(g)", "its_energy_eV": {"covered": {"rev-vdW-DF2": -0.41, "r²SCAN+rVV10": -0.48, "optB88-vdW": -0.47, "RPBE": 0.63, "range": "1.11 eV, 223% of their mean size (0.07 eV without RPBE)", "signs": "differ, but only by RPBE's"}, "clean": {"rev-vdW-DF2": -0.82, "r²SCAN+rVV10": -0.89, "optB88-vdW": -0.92, "RPBE": -0.17}}, "rise_from_the_clean_face_eV": {"rev-vdW-DF2": 0.42, "r²SCAN+rVV10": 0.41, "optB88-vdW": 0.45, "RPBE": 0.8, "range": "0.39 eV, 75% of their mean size (0.04 eV without RPBE)", "signs": "agree"}, "in_rev-vdW-DF2": {"bonded": "O to 2 Mo", "bonded_on_the_clean_face": "O to 2 Mo", "bonds_to_the_slab_Å": {"O5–Mo(s)": [2.04, 2.06]}, "own_bonds_Å": {"C1–H2": 1.1, "C1–H3": 1.1, "C1–H4": 1.1, "C1–O5": 1.43}, "bader_charge_e": -0.53, "bader_charges_e": {"C1": 0.47, "H2": 0.03, "H3": 0.04, "H4": 0.04, "O5": -1.11}, "work_function_eV": {"the_layer_alone": 5.08, "with_it": 4.78}, "wavenumbers_cm-1": "86 118 154 197 376 440 1000 1118 1140 1409 1431 1433 2924 3002 3030", "to_the_nearest_spectators_Å": ["O5–Cl(l) 2.99", "O5–Cl(l) 3.03", "H2–Cl(l) 3.21"], "structure_Å": "C1 0.00 0.00 2.52; H2 0.65 0.82 2.19; H3 -0.79 0.39 3.17; H4 0.59 -0.75 3.05; O5 -0.61 -0.61 1.37; Mo(s) -2.02 -0.09 0.01; Mo(s) 0.04 -1.96 -0.05; Cl(l) 0.64 -3.27 1.97; Cl(l) -3.23 0.75 2.02; Cl(l) -0.82 3.27 0.72"}, "run_times": ["a search for a fragment's layers with the learned potential PET-MAD (84 atoms): 1,745 s on 16 vCPUs (AMD EPYC).", "anneals by molecular dynamics, and relaxations with a learned potential, and not DFT (74 atoms): 164 s on one shared H100.", "relaxations with a learned potential, and not DFT, 2 runs (74 to 79 atoms): 1 to 2 s each on one shared H100.", "rev-vdW-DF2 relaxation of a slab in our DFT code, 10 runs (74 to 79 atoms): 88 to 740 s each on 16 vCPUs (AMD EPYC, Intel Xeon).", "rev-vdW-DF2 single point on a slab in our DFT code, with a search for lower electronic states, 3 runs (74 to 79 atoms): 23 to 435 s each on 16 vCPUs (AMD EPYC).", "a search for a fragment's poses with the learned potential PET-MAD (71 atoms): 129 s on 16 vCPUs (Intel Xeon).", "a search for a fragment's poses among spectators with the learned potential PET-MAD (79 atoms): 281 s on 16 vCPUs (AMD EPYC).", "r²SCAN+rVV10 single point on a slab in our DFT code, with a search for lower electronic states, 2 runs (74 to 79 atoms): 201 to 603 s each on 16 vCPUs (AMD EPYC, Intel Xeon).", "optB88-vdW single point on a slab in our DFT code, with a search for lower electronic states, 2 runs (74 to 79 atoms): 78 to 128 s each on 16 vCPUs (AMD EPYC, Intel Xeon).", "RPBE single point on a slab in our DFT code, with a search for lower electronic states, 2 runs (74 to 79 atoms): 65 to 127 s each on 16 vCPUs (AMD EPYC, Intel Xeon).", "rev-vdW-DF2 force constants of an adsorbate by finite differences in our DFT code (79 atoms): 1,652 s on 16 vCPUs (Intel Xeon)."]}